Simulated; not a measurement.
{"formula": "MgIn4", "space_group": "I4/m", "property": "orbital make-up of the electronic states", "method": {"name": "r²SCAN, with Löwdin's projections of the states", "program": "our DFT code", "known_error": "In our tests on 61 crystals, our DFT code and VASP agreed within 0.05 eV on a centre and 1 point on a share nine times in ten, but another choice of orbitals often changes a share by 10 to 60% of itself, and typically moves a centre by 0.1 eV, or by 0.3 for an early metal's d and 0.7 for a metal's p."}, "notes": ["Our DFT code projects the states on free atoms' orbitals, made orthogonal by Löwdin's method, and our own script averages over energy, so counts and shares are approximate.", "A shell's centre is the mean energy of the middle 80% of its filled states, over all its element's atoms, and its marks are the means around their 10% and 90% points. Its count includes its share of the bonds, so a formally empty shell has one too.", "Energies are from the Fermi level, and states are counted down to −17 eV. A shell may have gaps between its marks, so its centre is a mean and needn't be a level. Weight in a distant band can pull a mark far out, and the centre too.", "Densities of states are of both spins, and are converged to about 5%, except beside narrow peaks and in dips. Those at the Fermi level are averaged over about 0.1 eV, so beside a steep edge they take in its tail.", "The rest of the states lies in shells that aren't named, such as most elements' outer s, or in no orbital, as between the atoms. Most metals' empty p shells aren't projected on, so their neighbours' counts and shares take in part of that weight.", "These states are calculated without spin–orbit coupling, which would split In 5p."], "values": {"filled_shells": {"In 5s": {"electrons_per_atom": 1.3, "centre_eV": -4.77, "lower_mark_eV": -8.5, "upper_mark_eV": -1.0}, "In 5p": {"electrons_per_atom": 2.0, "centre_eV": -3.49, "lower_mark_eV": -7.7, "upper_mark_eV": -0.6}}, "states_at_the_fermi_level_per_eV_per_atom": 0.41, "mean_states_per_eV_per_atom_in_ranges_from_the_fermi_level": {"−1.5 to 0 eV": 0.4, "−0.3 to 0 eV": 0.41, "0 to 0.3 eV": 0.42, "0 to 1.5 eV": 0.43}, "shares_at_the_fermi_level_percent": {"In 5p": 61, "In 5s": 28, "the rest": 11}, "states_at_the_fermi_level_per_eV_per_atom_of_its_element": {"In 5s": 0.14, "In 5p": 0.32}}, "structure": {"cell": {"a": 7.42, "c": 4.503}, "sites": [["Mg", "2a", 0, 0, 0], ["In", "8h", 0.2016, 0.3958, 0]], "relaxed_in": "r²SCAN", "starting_structure": "a calculated one from the Alexandria database"}, "ground_state": {"method": "r²SCAN", "program": "our DFT code", "energy_above_hull_meV_per_atom": 27, "magnetic_order": "none"}, "notes_on_the_results": {"notes": ["Within 1.5 eV of the Fermi level the density of states, per eV and atom and averaged over about 0.1 eV, is highest (0.47) at +0.90 eV. Within 1.5 eV of the Fermi level it is lowest (0.35) at −1.15 eV."]}, "run_times": {"this_property": ["Our DFT code, r²SCAN single point with density of states (5 atoms, 9×9×9 k-mesh, 17×17×17 k-mesh for the density of states): 18 s on 16 vCPUs (AMD EPYC)."]}}